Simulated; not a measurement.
{"formula": "Na2MoO4", "space_group": "Fd-3m", "property": "the electronic and static permittivities, Born charges and optical vibrations at Γ", "method": {"name": "the dielectric response, starting from the crystal as relaxed in PBE", "program": "our DFT code", "run_in": "PBE", "as_run": ["Our DFT code calculated the response to a field and the vibrations at Γ by perturbation theory in PBE, for the relaxed crystal."], "by_quantity": ["birefringence: PBE, of the electrons alone, at long wavelengths; in size", "refractive index: PBE, of the electrons alone, at long wavelengths"], "in_general": "Perturbation theory gives the electronic permittivity and, except in most magnets, the Born charges. Where it can't take the ground state's functional, another stands in. Harmonic vibrations give the ions' part. Against measurements, r²SCAN's electronic permittivity was typically 5% off (HSE06's 2%), at worst 31% high or 66% low, and the top frequency 3%. Across 120 crystals, r²SCAN's static permittivity was typically 4% off below 20, and 21% above. Our DFT code gives the electrons' response and force constants. A repeat uses VASP. Our own scripts take slopes where runs give only forces or Berry phases, impose symmetry and sum rules, find the modes, and apply Gonze and Lee's formulas."}, "notes": ["Our DFT code calculated the response to a field and the vibrations at Γ by perturbation theory in PBE, for the relaxed crystal."], "values": {"electronic_permittivity": 2.86, "static_permittivity": 6.8, "refractive_index": 1.692, "birefringence": 0, "lowest_optical_vibration_at_Γ_in_cm⁻¹": 109, "highest_vibration_at_Γ_without_the_longitudinal_shift_in_cm⁻¹": 875, "highest_vibration_at_Γ_with_the_longitudinal_shift_in_cm⁻¹": 881}, "structure": {"origin_choice": 2, "cell": {"a": 9.217}, "sites": [["Na", "16c", 0, 0, 0], ["Mo", "8b", 0.375, 0.375, 0.375], ["O", "32e", 0.2632, 0.2632, 0.2632]], "relaxed_in": "PBE", "starting_structure": "a measured one from the Crystallography Open Database"}, "notes_on_the_results": {"notes": ["Electronic permittivity ε∞, with the ions held: 2.86. Well below the gap and above the vibrations, the mean gives a refractive index of 1.692.", "Born charges in e, as means over directions: Na +1.27 (principal values +0.76, +1.53 and +1.53), Mo +3.18, O −1.43 (principal values −2.61, −0.84 and −0.84).", "Static permittivity, with the ions free and the cell held: 6.80. Of the 3.93 that the ions add to the mean, 1.65 comes from the vibration at 162 cm⁻¹ (kinetic energy 79% Na and 16% Mo), 1.36 from that at 205 cm⁻¹ (95% Na) and 0.52 from that at 805 cm⁻¹ (78% O and 21% Mo). The polar vibrations' mean frequency, weighted by what each adds and taken over inverse squares, is 198 cm⁻¹.", "Optical vibrations at Γ, without the longitudinal shift, in cm⁻¹: 109 (×3), 113 (×3), 162* (×3), 163 (×3), 183 (×2), 205* (×3), 219 (×3), 271, 297 (×2), 299* (×3), 361 (×2), 371 (×3), 788 (×3), 805* (×3), 870, 875. Those marked * are infrared-active. The lowest one's kinetic energy is 69% Mo and 31% O, and the highest one's 100% O. With the field that a long polar wave brings, the highest frequency in any direction is 881 cm⁻¹, and that vibration's kinetic energy is 79% O and 20% Mo."]}, "run_times": {"this_calculation": ["Our DFT code, PBE DFPT Γ-point phonons, permittivity and Born charges with their ground state (14 atoms, 4×4×4 k-mesh): 40 s on 4 vCPUs (AMD EPYC)."]}}